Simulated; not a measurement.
{"formula": "PbSn3Te4", "space_group": "Pm-3m", "property": "effective masses", "method": {"name": "r²SCAN+rVV10 without spin–orbit coupling or phonons, as the bare bands' conductivity masses, averaged over each edge's carriers at 300 K", "program": "The DFT code and BoltzTraP2 26.3.1", "known_error": "Our tests don't cover masses that fail their checks, or that are from a gap under 0.1 eV."}, "notes": ["Carrier masses, by BoltzTraP2 on the DFT code's bands in r²SCAN+rVV10 without spin–orbit coupling, whose gap is 0.08 eV. They are averaged over the carriers in all of a band edge's valleys at 300 K, with one relaxation time. The figures in these notes are only a guide, and aren't given as values.", "The remaining notes are on the crystal's structure and ground state.", "Without spin–orbit coupling, the gap in r²SCAN+rVV10 of a compound of Pb, Bi or Po can be far wider than the real one, as it is in PbTe and Bi₂Te₃."], "caution": "Some of these results are doubtful; see the notes after them.", "structure": {"cell": {"a": 6.375}, "sites": [["Pb", "1a", 0, 0, 0], ["Sn", "3c", 0, 0.5, 0.5], ["Te", "1b", 0.5, 0.5, 0.5], ["Te", "3d", 0.5, 0, 0]], "relaxed_in": "r²SCAN+rVV10", "starting_structure": "an ordered model of a disordered alloy, made by putting other elements into a structure from the Materials Project or the Crystallography Open Database and relaxing it with the learned potential PET-OMat"}, "values": {"electron_mass_mₑ": null, "hole_mass_mₑ": null}, "ground_state": {"method": "r²SCAN+rVV10", "program": "dft", "energy_above_hull_meV_per_atom": 5, "magnetic_order": "none"}, "notes_on_the_results": {"notes": ["Electrons, whose edge lies at R: 0.19 mₑ in all directions. Their density-of-states mass, with all bands and valleys, is 0.31 mₑ. At the edge's own wavevector, the next band lies 0.02 eV higher. Among the states within 0.1 eV of the edge, that vertical distance falls to zero.", "Holes, whose edge lies at R: 0.034 mₑ in all directions. Their density-of-states mass, with all bands and valleys, is 0.059 mₑ. Three bands meet at the edge.", "With a gap under 0.1 eV the masses are unsure, since a slight error in the levels could close it, or change a light mass greatly."]}, "run_times": {"this_property": ["r²SCAN+rVV10 single point with band energies (8 atoms, 5×5×5 k-mesh, bands at 19 k-points): 11 s on 4 vCPUs (AMD EPYC).", "r²SCAN+rVV10 single point with band energies, 5 runs (8 atoms, 5×5×5 k-mesh): from 6 s (bands at 175 k-points) to 13 s (bands at 320 k-points) on 16 vCPUs (AMD EPYC), summing to 50 s.", "BoltzTraP2, band interpolation and Boltzmann transport (8 atoms, 15 bands, 494 irreducible k-points): 18 s on 4 vCPUs (AMD EPYC).", "Together these used 15 vCPU-minutes."]}}